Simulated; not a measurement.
{"formula": "C9H12N2O3", "space_group": "P-1", "property": "Bader charges", "method": {"name": "r²SCAN+rVV10, with Bader's analysis of the density", "program": "our DFT code", "known_error": "In our tests on over 100 crystals, our DFT code's and VASP's mean charges of an element differed by 0.01 e in the median, and by about 0.3 e at most, in perchlorates, where our DFT code's match a calculation with all the electrons."}, "notes": ["Sites are numbered by element in the order of the structure's list, and are given only where an element's atoms differ by 0.05 e or more.", "A Bader charge is not an oxidation state: in a salt it's usually smaller, and in an alloy it also counts how the atoms share the space.", "Our own script averages the atoms' charges, and gives any maximum of the density on a bond between two like atoms of a non-metal or metalloid to those atoms.", "The remaining notes are on the crystal's structure and ground state.", "In a crystal of molecules, the gap in r²SCAN+rVV10 was typically 35 to 45% narrower than by G₀W₀ in our tests."], "values": {"mean_charges_e": {"C": 0.6, "H": 0.06, "O": -1.19, "N": -1.28}, "charges_of_unlike_sites_e": {"C1": 1.05, "C2": -0.02, "C3": 0.43, "C4": 0.39, "C5": 1.03, "C6": 2.17, "C7": -0.03, "C8": -0.03, "C9": 0.37, "H1": 0.04, "H2": 0.02, "H3": 0.05, "H4": 0.19, "H5": 0.05, "H6": 0.06, "H7": 0.04, "H8": 0.02, "H9": 0.05, "H10": 0.03, "H11": 0.03, "H12": 0.17, "O1": -1.18, "O2": -1.14, "O3": -1.24, "N1": -1.23, "N2": -1.33}, "mean_basin_volumes_Å3": {"C": 8.3, "H": 6.3, "O": 16.6, "N": 14.3}}, "structure": {"cell": {"a": 5.849, "b": 6.755, "c": 11.913, "alpha": 79.02, "beta": 86.41, "gamma": 88.87}, "sites": [["C", "2i", 0.0104, 0.2427, 0.4825], ["C", "2i", 0.0405, 0.181, 0.0997], ["C", "2i", 0.1869, 0.7005, 0.3694], ["C", "2i", 0.1964, 0.8133, 0.8422], ["C", "2i", 0.2465, 0.6518, 0.2581], ["C", "2i", 0.3104, 0.7806, 0.6461], ["C", "2i", 0.3269, 0.6267, 0.8956], ["C", "2i", 0.3267, 1.0066, 0.8378], ["C", "2i", 0.3445, 0.722, 0.4471], ["H", "2i", 0.0234, 0.1799, 0.0092], ["H", "2i", 0.1342, 0.0463, 0.138], ["H", "2i", 0.1347, 0.3152, 0.1067], ["H", "2i", 0.1459, 0.2196, 0.4205], ["H", "2i", 0.2384, 0.4911, 0.8853], ["H", "2i", 0.23, 0.1366, 0.7955], ["H", "2i", 0.3301, 0.6264, 0.9872], ["H", "2i", 0.3508, 0.0245, 0.9255], ["H", "2i", 0.4329, 0.6315, 0.2411], ["H", "2i", 0.5022, 0.626, 0.8594], ["H", "2i", 0.4944, 0.9998, 0.7936], ["H", "2i", 0.5296, 0.7149, 0.4427], ["O", "2i", 0.1114, 0.6327, 0.1871], ["O", "2i", 0.1441, 0.7981, 0.722], ["O", "2i", 0.4849, 0.2201, 0.3454], ["N", "2i", 0.0346, 0.2758, 0.5852], ["N", "2i", 0.218, 0.758, 0.5416]], "relaxed_in": "r²SCAN+rVV10", "starting_structure": "a measured one from the Crystallography Open Database"}, "ground_state": {"method": "r²SCAN+rVV10", "program": "our DFT code", "energy_above_hull_meV_per_atom": 201, "magnetic_order": "none"}, "notes_on_the_results": {"notes": ["The remaining notes are on the crystal's structure and ground state.", "Its volume ends 10% smaller than in the measured structure from which it began. The calculation leaves out thermal and zero-point expansion."]}, "run_times": {"this_property": ["Our DFT code, r²SCAN+rVV10 single point with Bader charges (52 atoms, 100 k-points): 17 s on 16 vCPUs (AMD EPYC)."]}}